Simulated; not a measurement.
{"material": "amorphous SiO₂/largely crystalline HfO₂ with an oxide layer of 50% Ce and 50% Nb", "family": "dipole layers between amorphous silica and largely crystalline hafnia", "design": {"dopant": "Nb", "codopant": "Ce", "share": 50}, "added_cations_1e14_per_cm2": {"Ce": 3.63, "Nb": 3.63}, "method": "Learned potentials made this structure. NEP89 quenched the two films, and PET-MAD relaxed them, and then, with every mass set to 25 u, melted the middle of the stack at 5000 K, held it at 3200 K for 4.5 ps, cooled it to 1400 K in 9 ps and then to 100 K, and relaxed it. r²SCAN at 500 eV (PAW, Γ point, dipole correction) then relaxed it for up to 12 steps, towards 0.12 eV/Å. Atoms tagged 0 stayed where the potentials put them, and those tagged 2 moved as one body. The undoped stacks' and crystalline oxides' values were calculated beforehand in the DFT code, with the same PAW files. A threshold shift is the vacuum step of a blank, which is the same stack with a layer of HfO₂, less this stack's.", "check_against_measurements": "This method missed its check: for six elements, differences between mean shifts were 0.32 V off, where 0.25 was allowed and predicting no change gives 0.44. That supports a large change's direction, and not its size. The other quantities are unchecked. No measured shift was compared for Ce. No measured shift was compared for Nb.", "limits": "There is no silicon channel, gate metal or fixed charge, and the layer was put at the interface by hand. The potentials have no explicit long-range electrostatics. PET-MAD's energies favour large dipoles more than r²SCAN's do, so it probably exaggerates differences between layers. The slab's free faces can set its gap. The melt's height is fixed by an assumed volume for each oxide, which the added thickness mostly repeats.", "note": "This is one small glass. Its step scatters from glass to glass by 0.6 to 1.2 V, depending on the layer, so only the mean of many is a prediction. A state's shares are as the DFT code divides it among the atoms, and another division would give other shares.", "zero_of_the_shifts": "The blank only adds HfO₂ to HfO₂, which should shift nothing, yet its vacuum step lies 0.26 ± 0.05 V from that of the stack with no layer, for an unknown cause. So the zero of these shifts is unsure by about that much, and those from the blank were mostly more negative than the measured ones.", "threshold_shift_of_all_cells_V": {"mean": -0.477, "standard_error": 0.052, "cells": 123, "mean_from_the_stack_with_no_layer": -0.204}, "r2SCAN": {"vacuum_step_hafnia_less_silica_eV": -1.091, "slab_gap_eV": 1.392, "highest_filled_state_shares": {"Si": 0.0, "O": 0.95, "Hf": 0.04, "Ce": 0.0, "Nb": 0.0}, "lowest_empty_state_shares": {"Si": 0.0, "O": 0.02, "Hf": 0.0, "Ce": 0.98, "Nb": 0.0}, "threshold_shift_V": -0.525, "largest_force_left_eV_per_angstrom": 0.76, "dopants": {"Ce": {"effective_coordination_number": 4.09, "oxygen_bond_angstrom": 2.182, "share_of_its_oxygens_on_Si": 0.39, "share_of_its_oxygens_on_Hf": 0.28}, "Nb": {"effective_coordination_number": 4.82, "oxygen_bond_angstrom": 1.938, "share_of_its_oxygens_on_Si": 0.15, "share_of_its_oxygens_on_Hf": 0.45}}, "Si_O_Si_bridges": 42, "oxygens_on_one_Si": 12, "O_O_bonds": 0}, "structure_from_the_learned_potentials": {"cell_angstrom": [10.5, 10.5, 30.0], "elements": "Si O Si O O O O O O Si O O O O Si Si O Si O Si O O O O Si O Si Si O O Si O O Si Si Si O O O Si O Si O O O Si Si Si Si O O O O O O O O O O O Si Si O O Si O O Si O O O O Hf O O O O O O O O O O O Hf Hf Hf O Hf O O O O O Hf Hf O O Hf O Hf O O O Hf O O O O Hf Hf O O Hf O O O O Hf Hf O O Hf Hf O O Hf O O Hf O O O Hf Hf O O O Hf O Hf O Hf O Ce O O O O Nb O Ce O Nb O O O O Ce O O O Nb O O Ce O Nb O O", "tags": "11101010110010101110000110000110000010011010110111100110111000100001110011112122211211121222111221212222121122212221211121121112211112211221222211111111111111111111111111", "positions_angstrom": [[3.927, 9.688, 15.539], [10.351, 0.886, 10.355], [3.261, 9.238, 11.82], [9.895, 1.526, 6.382], [7.44, 5.843, 10.112], [2.95, 8.216, 5.659], [3.5, 8.116, 12.934], [3.954, 6.67, 9.084], [1.366, 4.064, 14.453], [2.931, 3.699, 14.306], [7.539, 0.433, 5.613], [5.524, 9.154, 5.584], [1.004, 7.209, 12.005], [8.316, 4.594, 8.025], [9.128, 0.354, 11.24], [4.426, 3.384, 8.907], [4.77, 0.202, 14.516], [7.243, 4.447, 9.303], [1.847, 2.457, 10.688], [0.412, 2.685, 6.924], [1.203, 8.597, 7.571], [1.874, 0.763, 8.549], [1.94, 2.366, 6.508], [10.479, 4.972, 11.95], [0.507, 8.68, 11.459], [10.326, 4.081, 6.36], [7.068, 9.426, 6.055], [8.041, 10.284, 8.654], [0.317, 2.795, 8.553], [5.883, 8.264, 10.013], [2.997, 3.328, 11.419], [9.375, 7.399, 7.605], [2.1, 6.208, 7.154], [9.219, 7.242, 5.987], [4.06, 9.236, 6.314], [2.875, 1.327, 7.359], [3.208, 2.834, 12.929], [3.12, 4.274, 8.579], [8.546, 5.795, 5.662], [7.317, 2.644, 12.06], [5.889, 6.706, 12.542], [1.636, 7.568, 6.381], [9.632, 9.465, 11.997], [5.764, 4.244, 8.554], [7.344, 3.275, 10.52], [5.562, 0.253, 13.066], [8.265, 1.59, 6.49], [4.439, 8.184, 9.298], [1.178, 5.707, 11.204], [4.345, 3.119, 10.515], [7.901, 10.258, 10.272], [0.289, 7.352, 5.454], [3.415, 0.221, 6.315], [0.21, 9.117, 17.392], [3.319, 8.798, 10.275], [9.588, 9.929, 8.318], [5.97, 6.001, 15.281], [4.426, 10.343, 11.992], [6.067, 1.683, 12.512], [7.849, 1.303, 8.069], [10.303, 8.498, 8.368], [2.657, 5.803, 8.628], [1.347, 5.976, 9.605], [7.112, 9.356, 7.687], [8.732, 4.411, 6.481], [4.313, 8.902, 7.865], [8.168, 8.371, 5.453], [0.985, 1.715, 9.562], [1.685, 9.715, 11.872], [0.039, 8.28, 9.951], [4.19, 2.051, 8.005], [7.878, 3.098, 5.988], [4.235, 10.016, 19.038], [0.823, 6.038, 20.911], [0.791, 2.195, 16.667], [9.725, 0.928, 18.736], [0.731, 4.336, 24.546], [4.286, 8.594, 20.652], [4.233, 4.336, 24.546], [0.732, 9.585, 24.546], [9.484, 1.927, 22.537], [3.629, 5.157, 14.126], [9.636, 6.207, 18.965], [7.733, 9.584, 24.546], [9.383, 2.11, 20.285], [6.246, 7.211, 16.958], [5.983, 7.494, 20.348], [4.234, 9.585, 24.546], [2.516, 7.486, 20.368], [5.984, 9.902, 22.726], [5.981, 1.929, 22.537], [9.484, 9.902, 22.726], [2.423, 3.631, 18.984], [4.162, 10.426, 16.945], [4.548, 6.806, 13.987], [2.482, 8.434, 24.117], [4.23, 7.145, 24.484], [2.552, 8.852, 18.846], [9.484, 3.185, 24.119], [0.741, 0.789, 20.866], [4.233, 5.77, 23.016], [7.735, 4.335, 24.547], [7.735, 7.143, 24.487], [4.234, 1.895, 24.493], [9.376, 7.478, 20.508], [2.483, 4.654, 22.728], [2.486, 0.854, 18.928], [4.628, 8.183, 15.599], [9.484, 4.649, 22.724], [5.983, 3.184, 24.12], [9.484, 8.434, 24.118], [7.742, 0.924, 20.921], [0.733, 7.143, 24.49], [4.234, 0.523, 23.021], [2.477, 7.18, 22.533], [9.567, 3.686, 18.635], [0.734, 1.894, 24.492], [1.213, 7.022, 15.595], [7.931, 5.036, 18.91], [0.861, 10.127, 19.048], [2.485, 1.932, 22.538], [9.308, 4.28, 15.393], [2.436, 2.144, 20.439], [2.483, 3.186, 24.121], [0.606, 3.299, 20.655], [5.598, 8.509, 18.462], [0.737, 4.8, 19.316], [5.984, 4.652, 22.728], [5.984, 7.178, 22.534], [6.044, 1.958, 20.429], [7.738, 8.487, 20.27], [4.361, 3.334, 20.532], [7.761, 5.964, 20.813], [7.734, 0.52, 23.019], [0.733, 5.772, 23.017], [5.614, 1.14, 18.669], [4.225, 6.039, 20.845], [7.733, 1.893, 24.488], [0.735, 0.522, 23.02], [4.941, 3.909, 17.882], [7.735, 5.769, 23.017], [9.486, 7.177, 22.535], [5.983, 8.435, 24.116], [2.484, 9.906, 22.729], [7.278, 7.477, 11.388], [5.918, 6.029, 18.872], [9.749, 8.298, 14.478], [7.354, 3.741, 13.247], [8.391, 6.11, 13.842], [4.066, 4.726, 19.248], [2.585, 4.914, 11.498], [0.02, 5.709, 14.123], [7.479, 3.286, 19.922], [8.107, 9.765, 14.949], [7.683, 5.767, 17.049], [8.572, 1.554, 12.151], [6.988, 3.238, 16.057], [7.267, 0.644, 15.777], [5.285, 2.046, 16.564], [0.57, 8.584, 20.364], [6.878, 9.736, 13.28], [2.353, 9.61, 15.161], [0.656, 8.772, 15.63], [4.228, 0.763, 20.861], [2.536, 6.046, 18.901], [9.493, 2.11, 16.582], [3.696, 2.87, 15.47], [7.534, 4.763, 14.915], [7.537, 8.464, 16.15], [9.756, 0.135, 15.282]]}, "structure_after_r2SCAN": {"cell_angstrom": [10.5, 10.5, 30.0], "elements": "Si O Si O O O O O O Si O O O O Si Si O Si O Si O O O O Si O Si Si O O Si O O Si Si Si O O O Si O Si O O O Si Si Si Si O O O O O O O O O O O Si Si O O Si O O Si O O O O Hf O O O O O O O O O O O Hf Hf Hf O Hf O O O O O Hf Hf O O Hf O Hf O O O Hf O O O O Hf Hf O O Hf O O O O Hf Hf O O Hf Hf O O Hf O O Hf O O O Hf Hf O O O Hf O Hf O Hf O Ce O O O O Nb O Ce O Nb O O O O Ce O O O Nb O O Ce O Nb O O", "tags": "11101010110010101110000110000110000010011010110111100110111000100001110011112122211211121222111221212222121122212221211121121112211112211221222211111111111111111111111111", "positions_angstrom": [[4.046, 9.848, 15.265], [10.378, 0.882, 10.345], [3.245, 9.331, 11.695], [9.895, 1.526, 6.382], [7.382, 5.832, 10.098], [2.95, 8.216, 5.659], [3.605, 8.22, 12.777], [3.954, 6.67, 9.084], [1.152, 3.615, 14.838], [2.721, 3.611, 14.375], [7.539, 0.433, 5.613], [5.524, 9.154, 5.584], [1.025, 7.254, 11.963], [8.316, 4.594, 8.025], [9.129, 0.385, 11.2], [4.426, 3.384, 8.907], [4.935, 0.3, 14.244], [7.244, 4.452, 9.264], [1.842, 2.517, 10.66], [0.412, 2.685, 6.924], [1.203, 8.597, 7.571], [1.874, 0.763, 8.549], [1.94, 2.366, 6.508], [10.654, 4.966, 12.062], [0.494, 8.731, 11.44], [10.326, 4.081, 6.36], [7.068, 9.426, 6.055], [8.041, 10.284, 8.654], [0.317, 2.795, 8.553], [5.801, 8.288, 10.076], [3.0, 3.367, 11.404], [9.375, 7.399, 7.605], [2.1, 6.208, 7.154], [9.219, 7.242, 5.987], [4.06, 9.236, 6.314], [2.875, 1.327, 7.359], [3.046, 2.884, 12.935], [3.12, 4.274, 8.579], [8.546, 5.795, 5.662], [7.378, 2.695, 11.94], [5.5, 6.327, 12.506], [1.636, 7.568, 6.381], [9.631, 9.526, 12.019], [5.764, 4.244, 8.554], [7.458, 3.244, 10.391], [5.614, 0.295, 12.758], [8.265, 1.59, 6.49], [4.405, 8.19, 9.295], [1.253, 5.743, 11.195], [4.354, 3.125, 10.521], [7.906, 10.311, 10.259], [0.289, 7.352, 5.454], [3.415, 0.221, 6.315], [0.222, 9.123, 17.121], [3.204, 8.812, 10.176], [9.588, 9.929, 8.318], [5.776, 6.023, 15.115], [4.395, 10.472, 11.745], [6.104, 1.76, 12.312], [7.849, 1.303, 8.069], [10.303, 8.498, 8.368], [2.657, 5.803, 8.628], [1.33, 5.982, 9.591], [7.112, 9.356, 7.687], [8.732, 4.411, 6.481], [4.313, 8.902, 7.865], [8.168, 8.371, 5.453], [0.999, 1.727, 9.555], [1.665, 9.766, 11.852], [0.004, 8.295, 9.96], [4.19, 2.051, 8.005], [7.878, 3.098, 5.988], [4.449, 10.324, 18.678], [1.022, 6.405, 20.369], [1.242, 1.341, 16.528], [9.83, 1.263, 18.202], [0.944, 4.697, 24.016], [4.47, 8.897, 20.199], [4.445, 4.698, 24.016], [0.945, 9.946, 24.016], [9.697, 2.288, 22.007], [2.986, 5.224, 14.157], [9.841, 6.528, 18.424], [7.945, 9.945, 24.016], [9.579, 2.458, 19.75], [6.302, 7.506, 16.539], [6.215, 7.802, 19.866], [4.446, 9.946, 24.016], [2.674, 7.85, 19.842], [6.196, 10.263, 22.196], [6.194, 2.29, 22.007], [9.696, 10.263, 22.196], [2.654, 3.972, 18.447], [4.368, 10.648, 16.608], [4.213, 6.722, 13.953], [2.694, 8.796, 23.587], [4.442, 7.506, 23.954], [2.751, 9.217, 18.324], [9.696, 3.546, 23.589], [0.931, 1.165, 20.288], [4.446, 6.131, 22.486], [7.948, 4.696, 24.017], [7.948, 7.504, 23.957], [4.447, 2.256, 23.963], [9.619, 7.838, 19.965], [2.695, 5.015, 22.198], [2.79, 1.205, 18.508], [4.646, 8.306, 15.356], [9.696, 5.01, 22.194], [6.196, 3.546, 23.59], [9.696, 8.795, 23.588], [7.934, 1.32, 20.406], [0.946, 7.504, 23.96], [4.447, 0.884, 22.491], [2.69, 7.542, 22.003], [9.869, 3.993, 17.984], [0.946, 2.255, 23.962], [1.478, 7.224, 15.259], [8.175, 5.35, 18.352], [1.088, 10.565, 18.454], [2.697, 2.293, 22.008], [9.317, 4.541, 15.073], [2.64, 2.526, 19.946], [2.696, 3.548, 23.591], [0.811, 3.676, 20.129], [5.808, 8.801, 18.042], [0.968, 5.164, 18.777], [6.197, 5.013, 22.198], [6.196, 7.539, 22.004], [6.25, 2.368, 19.907], [7.956, 8.829, 19.814], [4.498, 3.703, 20.167], [7.964, 6.292, 20.253], [7.947, 0.881, 22.489], [0.945, 6.133, 22.487], [5.947, 1.317, 18.239], [4.468, 6.347, 20.326], [7.946, 2.254, 23.958], [0.947, 0.883, 22.49], [5.339, 3.977, 17.698], [7.948, 6.13, 22.487], [9.699, 7.538, 22.005], [6.196, 8.796, 23.586], [2.697, 10.267, 22.199], [7.007, 7.304, 11.573], [6.124, 6.316, 18.358], [9.871, 8.215, 14.349], [7.37, 3.871, 13.03], [8.25, 6.36, 13.468], [4.309, 5.029, 18.799], [2.684, 4.981, 11.433], [0.153, 5.905, 14.091], [7.768, 3.641, 19.391], [8.324, 9.881, 14.409], [7.85, 6.126, 16.485], [8.617, 1.593, 12.137], [7.107, 3.477, 15.74], [7.727, 0.924, 15.134], [5.549, 2.149, 16.221], [0.788, 8.959, 19.846], [6.895, 9.736, 12.886], [2.482, 9.806, 14.898], [0.777, 9.006, 15.394], [4.49, 1.138, 20.381], [2.778, 6.389, 18.389], [10.142, 2.213, 15.984], [3.781, 2.971, 15.417], [7.504, 5.009, 14.643], [7.537, 8.777, 15.652], [10.107, 0.13, 14.712]]}, "run_times": ["melt and quench of 2 cells with the learned potential PET-MAD, 64 runs (170 atoms): 2,594 to 6,460 s each on 4 vCPUs (AMD EPYC, Intel Xeon).", "r²SCAN relaxation, 128 runs (170 atoms): 470 to 13,228 s each on 16 vCPUs (AMD EPYC, Intel Xeon).", "HSE06 single point, 4 runs (170 atoms): 803 to 1,091 s each on 16 vCPUs (AMD EPYC)."]}